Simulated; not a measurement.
{"formula": "CuWO4", "space_group": "P2_1/c", "property": "refractive index and optical absorption", "method": {"name": "r²SCAN by independent particles, moved to HSE06's gap, without excitons, local fields, phonons or spin–orbit coupling", "program": "dft", "known_error": "We have no test on magnets, and in our tests on 54 other crystals with direct gaps over 1.2 eV, it missed the refractive index measured below the gap by 3% on average."}, "notes": ["The onsets share the error of HSE06's gap. In our tests on nine magnetic oxides of copper, HSE06's gap was always wider than the measured one, by 1.4 eV on average.", "The remaining notes are on the crystal's structure and ground state.", "r²SCAN can choose the wrong magnetic order, or give one to a crystal that really has none."], "caution": "Some of these results are doubtful; see the notes after them.", "values": {"refractive_index_at_long_wavelengths": 2.61, "electronic_permittivity": 6.8, "refractive_index_at_589_nm": 2.91, "refractive_index_at_589_nm_by_polarisation": {"along c": 2.62, "along b": 2.88, "perpendicular to the bc plane": 3.21}, "birefringence_at_long_wavelengths": 0.425, "birefringence_at_589_nm": 0.587, "abbe_number": null, "onset_of_direct_absorption_at_1_per_μm_eV": 2.31, "onset_above_band_gap_eV": 0.1, "onset_of_direct_absorption_at_10_per_μm_eV": 2.6, "direct_absorption_at_589_nm_per_μm": 0, "efficiency_of_an_ideal_solar_cell_0.5_μm_thick_by_direct_absorption_percent": 15.6}, "measured": ["Measured on CuWO4 (P-1): electronic permittivity 4.5 (along c, fit to index dispersion from interference fringes)."], "structure": {"cell": {"a": 5.366, "b": 4.636, "c": 5.608, "beta": 109.47}, "sites": [["Cu", "2a", 0, 0, 0], ["W", "2d", 0.5, 0, 0.5], ["O", "4e", 0.1907, 0.2033, 0.4181], ["O", "4e", 0.3547, 0.7081, 0.6809]], "relaxed_in": "r²SCAN", "starting_structure": "a calculated one from the Open Quantum Materials Database"}, "ground_state": {"method": "r²SCAN", "program": "dft", "energy_above_hull_meV_per_atom": 94, "magnetic_order": "antiferromagnetic"}, "notes_on_the_results": {"notes": ["Every transition is moved up by 1.28 eV, which makes the least direct gap 2.22 eV, as in HSE06. That is also its band gap.", "The transition across r²SCAN's least direct gap is weak: its Kane energy 2|p|²/m is 0.07 eV, as a mean over polarisations. The first transition at that point whose mean Kane energy is 1 eV or more lies 1.88 eV higher.", "Some polarisation reaches 1 per μm at 2.23 eV, and at 2.52 eV all of them do, a spread of 0.29 eV. The first polarisation lies at 35° from c and the last nearly perpendicular to the ab plane, 61° apart.", "Up to 9 eV, the mean ε₂, smoothed by 0.1 eV, has peaks of 5.6 at 3.1 eV and 9.2 at 5.6 eV.", "The mean index rises by 0.5034 from 656 to 486 nm, for an Abbe number of 3.8, which doesn't count, since the crystal absorbs at or near those wavelengths.", "Sunlight (AM1.5G) offers 10.3 mA/cm² above the band gap of 2.22 eV, of which a film 500 nm thick on a mirror, with no reflection at its front, absorbs 8.9. With only the radiative loss of a perfect absorber with that gap, a film's efficiency would be 15.6%. That is as uncertain as the absorption near the edge.", "The shift exceeds the gap that it corrects, so the strength of the absorption near the edge is uncertain. Where that absorption is strong, the index is uncertain too, even at long wavelengths. In a magnet one shift for all transitions is crude, and those within an ion's own shell, which colour many such crystals, are missing. If p, d or f levels of W form a band edge, spin–orbit coupling mixes them, which can brighten a weak or forbidden transition, though not one that parity forbids, and can shrink the spread between polarisations.", "The remaining notes are on the crystal's structure and ground state.", "Another structure of this formula, a measured one (COD 2101692) in space group P-1, lies 89 meV per atom below the crystal.", "Without a U, the gap in r²SCAN of a compound with moments on an open d shell can be several times too narrow."]}, "run_times": {"this_property": ["HSE06 single point with band energies (24 atoms, 32 k-points, bands at 6 k-points, spin-polarised): 73 s on 16 vCPUs (AMD EPYC).", "r²SCAN single point with independent-particle optics (24 atoms, 144 k-points, 196 bands, k·p interpolation between the k-points, spin-polarised): 79 s on 16 vCPUs (AMD EPYC).", "r²SCAN single point with independent-particle optics (24 atoms, 144 k-points, 1 k-point for the optics, 50 empty bands, spin-polarised): 60 s on 16 vCPUs (AMD EPYC).", "Together these used 57 vCPU-minutes."]}}